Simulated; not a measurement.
{"property": "hyperfine couplings of a paramagnetic defect, as ESR and ENDOR would see them", "host": "monoclinic HfO₂", "formula": "HfO2", "defect": "Mg on a site of Hf next to S on a site of O", "symbol": "Mg_Hf–S_O", "charge": -1, "spin_S": "1/2", "lies_on": "site 2 of O's 2 kinds (3 Hf at a mean 2.08 Å in the crystal)", "method": "Every coupling is calculated by DFT, and not measured, in the plane-wave PAW program VASP 6.6.1 (a patched build), with the tensors as in Szász, Hornos, Marsman and Gali (Phys. Rev. B 88, 075202). Each is under its method's name: the screened hybrid HSE06; DD-PBE0, an unscreened hybrid with a share of 1/ε∞ = 0.22 of exact exchange (with ε∞ from r²SCAN in our DFT code); the meta-GGA r²SCAN; or the GGA PBEsol. With less exact exchange a trapped carrier tends to spread further. The cell has 144 sites, on r²SCAN's lattice from our DFT code, with the Γ point alone, a cutoff of 405 eV and the PAW files Hf_sv, Mg_pv, O and S_GW. The starting structure and the spin came from an earlier search over sites, shapes and spins, in r²SCAN and HSE06 in our DFT code. HSE06 relaxed it at that spin, aiming at forces under 0.05 eV/Å. Each method was then made self-consistent at that one structure and spin, from HSE06's orbitals. The contact term includes VASP's perturbative term for the core's polarisation at O, which VASP finds with a GGA's potential in every method. It leaves out the frozen core's polarisation at Hf, Mg and S. No quadrupole coupling is given for Hf, as the field gradient there depends too much on the PAW file or on spin–orbit coupling. The calculation is scalar-relativistic, with no spin–orbit coupling, and so has no g shift and no orbital term. It has no vibrations either. Nuclear spins, moments and abundances are from EasySpin's table, after Stone (IAEA INDC(NDS)-0658 and 0650).", "lab_check": "For nuclei other than transition-metal guests' own, the method passed its check against 73 measured couplings of 45 centres: HSE06's median error in a coupling's size was 7%, with 65 within 30%. DD-PBE0's was 7%, r²SCAN's 10% and PBEsol's 19%. HSE06's median error in 16 measured quadrupole couplings' sizes was 8%, and 58 of 71 centres had the point group of their source's model. Signs weren't checked, and many of the measured values were read from abstracts or from others' tables. Another 8 measured centres have no finished calculation.", "known_error": "In tests in HSE06 on a few centres, the largest coupling of the atom with the most spin changed by up to 7% in a cell twice as large (5 centres, in SiC, AlN, Si₃N₄ and HfO₂), by up to 3% with a higher cutoff and finer grids (9 centres), and by under 1% when relaxed further (10). In the first two of those tests, weaker couplings changed by up to 11% and 6%. All of those were at the Γ point. For five more centres in smaller cells of InGaZnO₄, In₂O₃ and ZnO, three of them at a mean-value point, the higher cutoff and finer grids changed none by over 4%. In narrower gaps the spin reaches further, and the errors are larger: for Se⁺ in Si, in PBEsol, 512 sites on a mesh changed the nearest Si's coupling by about 20%, and a weaker one by over a factor of two. Each PAW file was tested on a few small radicals or free ions, against all-electron X2C in PySCF in the same functional, with the coupling's operator by our own code. Each isotope below has VASP's error in a for the worst test with s-like spin, and for the worst with pure p or d spin, whose a comes from polarisation alone, where there was such a test. Those errors are percentages of the all-electron HSE06 value, and a positive one lies on the side away from zero. With p or d spin, much of r²SCAN's and PBEsol's difference from HSE06 in a is this error in the core's treatment, so b and the atoms' spins compare the functionals more fairly. The field gradients weren't tested in that way. Quadrupole couplings of B, Zn, Ga, Ge and In may be somewhat off. Searching 61 defects again, with three times the random moves, found a lower state at 7 of their 183 stable charges (4%).", "definitions": "Couplings are for H = S·A·I, with the state's whole spin S, and include the sign of the isotope's magnetic moment. The isotropic part a is the contact term. The axial part b is half of the dipolar principal value of largest size, so an axial tensor has a + 2b along its axis and a − b across it. At g = 2, 28.0 MHz splits a line by 1 mT. Vzz is the electric field gradient's principal value of largest size, and η is |Vxx − Vyy|/|Vzz|. In the methods other than HSE06, b and Vzz are from the principal values whose axes lie nearest to HSE06's. An atom's spin is the net spin, in electrons, of all the space that is nearer to it than to any other atom, so a vacancy's is shared among its neighbours. The parts by angular momentum are those within its PAW sphere, which misses much of a diffuse orbital and can take in some of a neighbour's. Places are in Å from the defect's middle. They and the axes are in the Cartesian frame of the primitive cell below. A small v is a vacancy.", "notes": ["In the search this charge was never the lowest, at any Fermi level in the gap, so it would be seen only out of equilibrium, as after light or irradiation."], "structure_in_HSE06": {"in_words": "One Mg lies 0.52 Å from a 7-fold site of Hf, with 4 O at 1.95 to 2.21 Å and 1 S at 2.36 Å. One S lies 0.80 Å from a 3-fold site of O, with 5 O at 2.31 to 2.90 Å, 1 Mg at 2.36 Å and 3 Hf at 2.47 to 2.88 Å. Those two atoms are 2.36 Å apart.", "atoms_as_element_x_y_z_spin": ["Mg -0.42 1.10 0.08 0.01", "S 0.42 -1.10 -0.08 0.49", "O 1.40 1.78 0.26 0.00", "O -1.59 2.26 1.17 0.00", "O -1.12 2.11 -1.51 0.00", "O 0.30 0.07 1.91 0.34", "Hf 2.66 -2.07 -0.47 0.00", "O -2.15 -0.54 1.00 0.00", "Hf -0.05 -1.58 -2.75 0.05", "O 1.45 -3.67 0.15 0.01", "O -1.64 -0.56 -1.89 0.01", "Hf -0.85 -1.54 2.46 -0.01", "O -1.04 -3.15 -1.51 0.03"]}, "spin_on_all_atoms_by_element": {"HSE06": {"Hf": 0.04, "Mg": 0.01, "O": 0.46, "S": 0.49}, "DD-PBE0": {"Hf": 0.04, "Mg": 0.01, "O": 0.46, "S": 0.49}, "r²SCAN": {"Hf": 0.04, "Mg": 0.01, "O": 0.47, "S": 0.48}, "PBEsol": {"Hf": 0.06, "Mg": 0.01, "O": 0.48, "S": 0.45}}, "isotopes": {"³³S": {"I": "3/2", "γ/2π_MHz/T": 3.272, "Q_barn": -0.0678, "natural_abundance_percent": 0.76, "tests_on_radicals": {"with s-like spin": {"all_electron_a_in_HSE06_MHz": 230, "VASP's_error_percent": {"HSE06": 1, "r²SCAN": -3, "PBEsol": 3}}, "with pure p spin": {"all_electron_a_in_HSE06_MHz": 34.3, "VASP's_error_percent": {"HSE06": -1, "r²SCAN": -18, "PBEsol": 18}}, "VASP's_error_in_b_in_HSE06_percent": 0}}, "²⁵Mg": {"I": "5/2", "γ/2π_MHz/T": -2.608, "Q_barn": 0.199, "natural_abundance_percent": 10.0, "tests_on_radicals": {"with s-like spin": {"all_electron_a_in_HSE06_MHz": -177, "VASP's_error_percent": {"HSE06": 0, "r²SCAN": -6, "PBEsol": 0}}, "VASP's_error_in_b_in_HSE06_percent": 1}}, "¹⁷O": {"I": "5/2", "γ/2π_MHz/T": -5.774, "Q_barn": -0.0256, "natural_abundance_percent": 0.038, "tests_on_radicals": {"with s-like spin": {"all_electron_a_in_HSE06_MHz": -275, "VASP's_error_percent": {"HSE06": 3, "r²SCAN": 15, "PBEsol": 6}}, "with pure p spin": {"all_electron_a_in_HSE06_MHz": -58.8, "VASP's_error_percent": {"HSE06": 5, "r²SCAN": 69, "PBEsol": 19}}, "VASP's_error_in_b_in_HSE06_percent": 2}}, "¹⁷⁷Hf": {"I": "7/2", "γ/2π_MHz/T": 1.728, "Q_barn": 3.37, "natural_abundance_percent": 18.6, "tests_on_radicals": {"with pure d spin": "none", "with s-like spin": {"all_electron_a_in_HSE06_MHz": 511, "VASP's_error_percent": {"HSE06": 10, "r²SCAN": 10, "PBEsol": 12}}, "VASP's_error_in_b_in_HSE06_percent": -7}}}, "about_the_shells": "No symmetry was imposed on the runs. The approximate point group has those of the crystal's operations that keep the nearby atoms within 0.07 Å (0.2 Å in a flexible network, if its bonds match), and the main spins and their couplings within 15%, in HSE06 or on a mesh if one was run. Spins and tensors are averaged over it, since the supercell and its k-point often have less symmetry than the defect. Where they split like nuclei by more than that, the group found is too low. A shell is the nuclei of one element that lie about as far from the defect's middle and whose principal values match within about 5% of the largest, by symmetry or by chance. Its values are their mean, and its place, neighbours and axis are those of one of them. Only the defect's own atoms, those with the most spin and the most strongly coupled are given, and none that lies nearly as close to the defect's image in the next cell. The values are for one frozen structure, whose spin can be gathered on fewer atoms than ESR finds. A real centre that hops or tunnels between like distortions shows their average, and one on another of the host's sites may differ.", "approximate_point_group": "C1", "shells": [{"nucleus": "³³S", "count": 1, "role": "the defect's own and the one with the most spin in HSE06", "place_Å": "0.42 -1.10 -0.08", "neighbours": "1 O at 2.31 Å, 1 Mg at 2.36 Å and 3 Hf at 2.47 to 2.88 Å", "spin_on_each_atom": {"HSE06": 0.489, "DD-PBE0": 0.487, "r²SCAN": 0.479, "PBEsol": 0.454}, "spin_in_its_sphere_in_HSE06": {"s": 0.02, "p": 0.311, "d": 0.006}, "isotropic_a_MHz": {"HSE06": 65.2, "DD-PBE0": 62.4, "r²SCAN": 81.2, "PBEsol": 59.4}, "axial_b_MHz": {"HSE06": 50.2, "DD-PBE0": 50.0, "r²SCAN": 48.6, "PBEsol": 46.4}, "principal_values_in_HSE06_MHz": [166, 15.4, 14.6], "axis_of_b_in_HSE06": "0.17 0.62 0.77", "quadrupole_coupling_eQVzz/h_MHz": {"HSE06": -33.8, "DD-PBE0": -33.6, "r²SCAN": -32.1, "PBEsol": -31.4}, "η_in_HSE06": 0.16}, {"nucleus": "²⁵Mg", "count": 1, "role": "the defect's own", "place_Å": "-0.42 1.10 0.08", "from_the_nearest_atom_with_the_most_spin_Å": 2.36, "neighbours": "4 O at 1.95 to 2.21 Å and 1 S at 2.36 Å", "spin_on_each_atom": {"HSE06": 0.009, "DD-PBE0": 0.009, "r²SCAN": 0.009, "PBEsol": 0.01}, "spin_in_its_sphere_in_HSE06": {"p": 0.001, "d": 0.001}, "isotropic_a_MHz": {"HSE06": -0.83, "DD-PBE0": -0.87, "r²SCAN": -1.05, "PBEsol": -1.12}, "axial_b_MHz": {"HSE06": -0.45, "DD-PBE0": -0.44, "r²SCAN": -0.45, "PBEsol": -0.4}, "principal_values_in_HSE06_MHz": [-1.73, -0.5, -0.27], "axis_of_b_in_HSE06": "-0.36 0.91 0.21", "quadrupole_coupling_eQVzz/h_MHz": {"HSE06": -8.08, "DD-PBE0": -8.0, "r²SCAN": -8.16, "PBEsol": -7.52}, "η_in_HSE06": 0.39}, {"nucleus": "¹⁷O", "count": 1, "place_Å": "0.30 0.07 1.91", "from_the_nearest_atom_with_the_most_spin_Å": 2.31, "neighbours": "2 Hf at 2.05 Å, 1 Mg at 2.21 Å and 1 S at 2.31 Å", "spin_on_each_atom": {"HSE06": 0.337, "DD-PBE0": 0.334, "r²SCAN": 0.327, "PBEsol": 0.305}, "spin_in_its_sphere_in_HSE06": {"s": 0.011, "p": 0.29}, "isotropic_a_MHz": {"HSE06": -76.4, "DD-PBE0": -73.4, "r²SCAN": -88.7, "PBEsol": -53.4}, "core's_part_of_a_in_HSE06_MHz": 47.8, "axial_b_MHz": {"HSE06": -55.7, "DD-PBE0": -55.1, "r²SCAN": -53.8, "PBEsol": -48.0}, "principal_values_in_HSE06_MHz": [-188, -21.2, -20.2], "axis_of_b_in_HSE06": "-0.15 0.44 0.88", "quadrupole_coupling_eQVzz/h_MHz": {"HSE06": -4.88, "DD-PBE0": -4.83, "r²SCAN": -4.68, "PBEsol": -4.24}, "η_in_HSE06": 0.52}, {"nucleus": "¹⁷⁷Hf", "count": 1, "place_Å": "-0.05 -1.58 -2.75", "from_the_nearest_atom_with_the_most_spin_Å": 2.75, "neighbours": "6 O at 2.04 to 2.23 Å and 1 S at 2.75 Å", "spin_on_each_atom": {"HSE06": 0.05, "DD-PBE0": 0.05, "r²SCAN": 0.048, "PBEsol": 0.05}, "spin_in_its_sphere_in_HSE06": {"s": 0.001, "p": 0.003, "d": 0.026}, "isotropic_a_MHz": {"HSE06": 29.9, "DD-PBE0": 29.5, "r²SCAN": 28.2, "PBEsol": 27.3}, "axial_b_MHz": {"HSE06": 5.8, "DD-PBE0": 5.83, "r²SCAN": 5.62, "PBEsol": 5.64}, "principal_values_in_HSE06_MHz": [41.5, 24.4, 23.8], "axis_of_b_in_HSE06": "0.30 0.29 0.91"}, {"nucleus": "¹⁷O", "count": 1, "place_Å": "-1.04 -3.15 -1.51", "from_the_nearest_atom_with_the_most_spin_Å": 2.9, "neighbours": "4 Hf at 2.14 to 2.23 Å", "spin_on_each_atom": {"HSE06": 0.032, "DD-PBE0": 0.032, "r²SCAN": 0.035, "PBEsol": 0.039}, "spin_in_its_sphere_in_HSE06": {"s": 0.001, "p": 0.022}, "isotropic_a_MHz": {"HSE06": -9.95, "DD-PBE0": -9.72, "r²SCAN": -11.9, "PBEsol": -7.94}, "core's_part_of_a_in_HSE06_MHz": 3.73, "axial_b_MHz": {"HSE06": -4.7, "DD-PBE0": -4.78, "r²SCAN": -5.33, "PBEsol": -5.6}, "principal_values_in_HSE06_MHz": [-19.3, -5.27, -5.24], "axis_of_b_in_HSE06": "0.54 0.69 0.48", "quadrupole_coupling_eQVzz/h_MHz": {"HSE06": -0.61, "DD-PBE0": -0.6, "r²SCAN": -0.6, "PBEsol": -0.57}, "η_in_HSE06": 0.37}, {"nucleus": "¹⁷O", "count": 1, "place_Å": "1.74 -2.59 -2.33", "from_the_nearest_atom_with_the_most_spin_Å": 3.0, "neighbours": "3 Hf at 2.08 to 2.14 Å", "spin_on_each_atom": {"HSE06": 0.029, "DD-PBE0": 0.03, "r²SCAN": 0.031, "PBEsol": 0.034}, "spin_in_its_sphere_in_HSE06": {"s": 0.001, "p": 0.019}, "isotropic_a_MHz": {"HSE06": -7.67, "DD-PBE0": -7.46, "r²SCAN": -9.32, "PBEsol": -5.83}, "core's_part_of_a_in_HSE06_MHz": 3.2, "axial_b_MHz": {"HSE06": -4.15, "DD-PBE0": -4.18, "r²SCAN": -4.48, "PBEsol": -4.54}, "principal_values_in_HSE06_MHz": [-16.0, -3.53, -3.51], "axis_of_b_in_HSE06": "-0.34 0.44 0.83", "quadrupole_coupling_eQVzz/h_MHz": {"HSE06": 1.75, "DD-PBE0": 1.71, "r²SCAN": 1.53, "PBEsol": 1.45}, "η_in_HSE06": 0.68}, {"nucleus": "¹⁷⁷Hf", "count": 1, "place_Å": "2.66 -2.07 -0.47", "from_the_nearest_atom_with_the_most_spin_Å": 2.47, "neighbours": "6 O at 2.09 to 2.22 Å and 1 S at 2.47 Å", "spin_on_each_atom": {"HSE06": 0.002, "DD-PBE0": 0.002, "r²SCAN": -0.001, "PBEsol": 0.005}, "spin_in_its_sphere_in_HSE06": {"p": -0.001, "d": -0.001}, "isotropic_a_MHz": {"HSE06": -14.6, "DD-PBE0": -14.2, "r²SCAN": -18.1, "PBEsol": -11.2}, "axial_b_MHz": {"HSE06": -0.59, "DD-PBE0": -0.58, "r²SCAN": -0.75, "PBEsol": -0.44}, "principal_values_in_HSE06_MHz": [-15.8, -14.1, -13.9], "axis_of_b_in_HSE06": "0.79 -0.57 -0.21"}, {"nucleus": "¹⁷⁷Hf", "count": 1, "place_Å": "-0.85 -1.54 2.46", "from_the_nearest_atom_with_the_most_spin_Å": 2.88, "neighbours": "7 O at 2.05 to 2.27 Å and 1 S at 2.88 Å", "spin_on_each_atom": {"HSE06": -0.009, "DD-PBE0": -0.008, "r²SCAN": -0.007, "PBEsol": -0.006}, "spin_in_its_sphere_in_HSE06": {"p": -0.001, "d": -0.008}, "isotropic_a_MHz": {"HSE06": -12.1, "DD-PBE0": -11.8, "r²SCAN": -12.2, "PBEsol": -10.2}, "axial_b_MHz": {"HSE06": 0.32, "DD-PBE0": 0.31, "r²SCAN": 0.29, "PBEsol": 0.21}, "principal_values_in_HSE06_MHz": [-12.5, -12.4, -11.5], "axis_of_b_in_HSE06": "0.77 -0.45 0.46"}], "agreement_between_methods": {"about": "Each is against HSE06. The overlap is 1 − Σ|s − s′|/Σ(|s| + |s′|) over all atoms, and is 1 where their spins are the same. The counts and the mean are over the shells above that have a principal value of 5 MHz or more in HSE06, and the mean is of the changes' sizes, in the principal value whose axis lies nearest to that of HSE06's largest. DD-PBE0 has nearly HSE06's share of exact exchange in this host, so their agreement is little test.", "DD-PBE0": {"overlap_of_the_atoms'_spins": 0.99, "shells_with_the_same_sign_of_a": "7 of 7", "same_strongest_shell": true, "mean_change_in_the_largest_principal_value_percent": 2}, "r²SCAN": {"overlap_of_the_atoms'_spins": 0.98, "shells_with_the_same_sign_of_a": "7 of 7", "same_strongest_shell": true, "mean_change_in_the_largest_principal_value_percent": 10}, "PBEsol": {"overlap_of_the_atoms'_spins": 0.93, "shells_with_the_same_sign_of_a": "7 of 7", "same_strongest_shell": false, "mean_change_in_the_largest_principal_value_percent": 12}}, "host_crystal": {"space_group": "P2_1/c", "primitive_cell_Å": ["5.1136 0.0000 -0.0068", "0.0000 5.1816 0.0000", "-0.8647 0.0000 5.2237"], "supercell_matrix": [[-1, 2, -1], [1, 2, 1], [2, -1, -1]], "nearest_image_Å": 12.4}, "run_times": ["a rough start in PBEsol or PBEsol+U, an HSE06 relaxation, and the couplings in HSE06 and then in the three other methods, in VASP (144 atoms): 7,486 s on 16 vCPUs (AMD EPYC)."]}